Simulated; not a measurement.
{"formula": "ZnAlPSe", "space_group": "R3m", "property": "doping limits", "method": {"name": "r²SCAN supercells of the charged native defects, at one k-point, corrected for their size, and set against HSE06's band edges", "program": "VASP 6.6.1, with our DFT code for the band edges and the permittivity, and pydefect 0.10.1 for the correction", "known_error": "Where two crystals' limits differed by 0.75 eV or more, the one with the lower value had reached the higher measured carrier density in 26 of 26 p-type pairs, mostly against three oxides, and 36 of 47 n-type ones, and in wide gaps the limits can be too hopeful by 0.7 eV or more."}, "notes": ["The limits are from vacancies of Zn, Al, P and Se; interstitial Zn, Al, P and Se; the antisites Se on P, Se on Zn, Se on Al, P on Zn, P on Al, Zn on Se, Zn on P, Al on Se, Al on Zn, P on Se, Zn on Al and Al on P. Net charges are in brackets, with any spin. With its electrons paired, each is taken at its usual charges, or, if it has none, at growing charges of both signs, up to one that is too great for it, and beyond 4 only as far as its ions' full charges lead. Unpaired electrons are tried where one of those states has a level for them. A listed state needn't be the defect's stable one anywhere in the gap, and at a high charge may include carriers that the host traps beside it. The supercell has 48 atoms, and its images lie 10.4 Å apart. There, at one mean-value k-point, away from Γ, VASP relaxed 119 defect structures with PBEsol, and then, with r²SCAN, each defect's best at each charge that it held. A relaxation stops, often at its first step in the second functional, once it is predicted to gain under 4 meV more in the first or 8 meV in the second, and that gain is counted. One that runs out of steps may have up to 50 meV left. The size correction (after Kumagai and Oba) uses a static permittivity of 9.4 to 9.6 by axis.", "A limit is the Fermi level at which the first of these native defects costs nothing, and says nothing of whether a dopant dissolves or is shallow.", "The remaining notes are on the crystal's structure and ground state.", "The gap in r²SCAN is typically 20 to 30% too narrow, by our tests."], "values": {"host_band_gap_eV": 2.91, "p_type_limit_above_valence_band_eV": 0.64, "n_type_limit_below_conduction_band_eV": 0.6, "growth_for_these_limits": "the best for each doping"}, "structure": {"cell": {"a": 3.924, "c": 19.337}, "sites": [["Zn", "3a", 0, 0, 0], ["Al", "3a", 0, 0, 0.4908], ["P", "3a", 0, 0, 0.1207], ["Se", "3a", 0, 0, 0.617]], "relaxed_in": "r²SCAN", "starting_structure": "a calculated one, made by putting other elements into a structure from the Materials Project or the Crystallography Open Database and relaxing it with the learned potential PET-OMat"}, "ground_state": {"method": "r²SCAN", "program": "our DFT code", "energy_above_hull_meV_per_atom": 9, "magnetic_order": "none"}, "notes_on_the_results": {"notes": ["Aligned by the mean electrostatic potential, HSE06's valence-band top lies 0.33 eV below r²SCAN's, and its conduction-band bottom 0.10 eV above r²SCAN's, whose gap is 2.49 eV with the supercell's settings. The chemical potentials are bounded by the crystal's competing phases, calculated in our DFT code with r²SCAN at 0 K. Any lower form of its own formula is ignored. These energies put the crystal 9 meV per atom above its competing phases of other formulas, which is within the functional's error, so it is taken as level with them, which narrows the chemical potentials' range or fixes them.", "p-type limit: 0.64 eV, counted from the valence-band top into the gap. With the Fermi level there, Al on Zn (+) costs nothing. This is with chemical potentials, counted from the elements at 0 K, of −0.19 eV for Zn, −1.09 eV for Al, −0.40 eV for P and −1.51 eV for Se, in equilibrium with solid AlP from the Materials Project, solid ZnSe from the Materials Project, solid ZnP₂ from the Materials Project and solid Zn₃P₂ from the Materials Project.", "In that growth, with the Fermi level at the valence-band top, the formation energies, in the order in which the donors would pin it, are −0.64 eV for Al on Zn (+), −0.51 eV for Se on P (+), −0.32 eV for interstitial Zn (2+), 0.05 eV for the Se vacancy (2+), 0.33 eV for interstitial Al (3+), 0.39 eV for P on Al (2+), 0.63 eV for Zn on Se (2+), 1.26 eV for Zn on Se (4+), 0.96 eV for Zn on Se (3+, spin 1/2), 1.39 eV for the P vacancy (3+), 1.50 eV for Al on Se (3+), 2.10 eV for Al on Se (4+, spin 1/2), 3.03 eV for Al on Se (5+), 1.90 eV for Zn on P (3+), 1.95 eV for P on Zn (3+), 3.54 eV for Zn on P (5+), 1.67 eV for interstitial Al (2+, spin 1/2), 2.63 eV for interstitial P (3+), 2.17 eV for P on Zn (2+, spin 1/2), 2.20 eV for the P vacancy (2+, spin 1/2), 2.21 eV for Zn on P (2+, spin 1/2), 3.67 eV for Se on Al (3+), 2.51 eV for Al on Se (2+, spin 1/2), 2.55 eV for interstitial P (2+, spin 1/2), 1.38 eV for P on Al (+, spin 1/2), 1.46 eV for the Se vacancy (+, spin 1/2), 1.53 eV for interstitial Zn (+, spin 1/2), 3.11 eV for Se on Al (2+, spin 1/2), 1.79 eV for Zn on Se (+, spin 1/2), 3.99 eV for Se on Zn (2+), 2.58 eV for interstitial P (+), 2.68 eV for P on Zn (+), 2.73 eV for the P vacancy (+), 3.04 eV for Zn on P (+), 3.32 eV for Al on Se (+, spin 1), 3.32 eV for Se on Al (+) and 4.13 eV for Se on Zn (+, spin 1/2). Where a defect costs more at a greater charge, by these energies it never takes that charge with the Fermi level in the gap. Al on Zn (+) has 1 P at 2.35 Å and 3 Se at 2.41 Å, where Zn had 1 P at 2.33 Å and 3 Se at 2.46 Å.", "n-type limit: 0.60 eV, counted from the conduction-band bottom into the gap. With the Fermi level there, P on Se (−) costs nothing. This is with chemical potentials, counted from the elements at 0 K, of 0.00 eV for Zn, −0.07 eV for Al, −1.42 eV for P and −1.70 eV for Se, in equilibrium with elemental Zn, solid AlP from the Materials Project, solid ZnSe from the Materials Project and solid ZnAl₂Se₄ from the Materials Project.", "In that growth, with the Fermi level at the conduction-band bottom, the formation energies, in the order in which the acceptors would pin it, are −0.60 eV for P on Se (−), −0.57 eV for Zn on Al (−), −0.54 eV for the Zn vacancy (2−), 0.94 eV for the Al vacancy (3−), 1.09 eV for the P vacancy (2−, spin 1/2), 1.14 eV for the Se vacancy (2−), 1.71 eV for the Se vacancy (3−, spin 1/2), 1.79 eV for Zn on P (3−), 1.20 eV for Al on P (2−), 2.49 eV for the P vacancy (4−, spin 1/2), 1.88 eV for the P vacancy (3−), 2.32 eV for Al on Se (3−), 1.58 eV for Zn on P (2−, spin 1/2), 1.59 eV for Zn on Se (2−), 2.42 eV for Zn on Se (3−, spin 1/2), 3.73 eV for Zn on Se (4−), 1.92 eV for the Al vacancy (2−, spin 1/2), 1.92 eV for Al on Se (2−, spin 1/2), 1.02 eV for the Zn vacancy (−, spin 1/2), 4.95 eV for interstitial P (3−), 1.70 eV for the Se vacancy (−, spin 1/2), 1.82 eV for Al on P (−, spin 1/2), 1.92 eV for Zn on Se (−, spin 1/2), 1.94 eV for the P vacancy (−), 1.97 eV for Zn on P (−), 4.07 eV for interstitial Se (2−), 2.20 eV for Al on Se (−), 4.66 eV for interstitial P (2−, spin 1/2), 3.31 eV for interstitial P (−) and 4.81 eV for interstitial Se (−, spin 1/2). Where a defect costs more at a greater charge, by these energies it never takes that charge with the Fermi level in the gap. P on Se (−) has 3 Zn at 2.30 Å and 1 Al at 2.32 Å, where Se had 1 Al at 2.44 Å and 3 Zn at 2.46 Å.", "HSE06 often falls short in a gap this wide. DD-RSH-CAM, a hybrid whose exact exchange follows the crystal's screening in r²SCAN, puts the band edges 3.2 eV apart, by our DFT code and without spin–orbit coupling. With its edges in place of HSE06's, the same defects would give a p-type limit of 0.81 eV and an n-type limit of 0.73 eV. In our tests on four oxides and nitrides, published n-type limits lay within about 0.2 eV of DD-RSH-CAM's, and three p-type ones between the two hybrids'.", "Se on Zn (4+), Se on Zn (3+) and Zn on P (4+) are left out, since each doesn't hold that charge here, and takes electrons from the valence band or from distant atoms. Whether a defect holds a charge was tested only in PBEsol or r²SCAN, so a state that is left out might be held with the Fermi level between r²SCAN's band edge and HSE06's. A hole or an electron in a wide orbital that is made of a band's own states is taken to move with that band's edge from r²SCAN to HSE06. The formation energies above include that change, which is 0.19 eV for Zn on Se (4−)."]}, "run_times": {"this_property": ["Our DFT code, r²SCAN single point (4 atoms, 108 k-points): 4 s on 4 vCPUs (Intel Xeon 6975P-C).", "Our DFT code, HSE06 single point (4 atoms, 108 k-points): 13 s on 16 vCPUs (AMD EPYC).", "Our DFT code, r²SCAN single point with band energies (4 atoms, 256 k-points, bands at 4 k-points): 7 s on 4 vCPUs (AMD EPYC).", "Our DFT code, r²SCAN DFPT Γ-point phonons, permittivity and Born charges with their ground state (4 atoms, 196 k-points, further k-points of its own for the field's response): 34 s on 4 vCPUs (AMD EPYC).", "pydefect, finite-size charge corrections, 187 runs: 2 to 4 s each on 4 vCPUs, summing to 7.0 min.", "Our DFT code, r²SCAN DFPT permittivity and Born charges with their ground state (4 atoms, 196 k-points, further k-points of its own for the field's response): 23 s on 4 vCPUs (AMD EPYC).", "Our DFT code, RPA@r²SCAN dielectric matrix at one q-point with its ground state (4 atoms, 4 k-points, 772 empty bands, 150 eV screening cutoff): 8 s on 4 vCPUs (AMD EPYC).", "Our DFT code, DD-RSH-CAM single point (4 atoms, 108 k-points): 16 s on 16 vCPUs (AMD EPYC).", "Its runs, timed or not, include those on the perfect crystal, and any on an element, but not those behind its hull of competing phases."]}}